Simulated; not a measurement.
{"formula": "Sr4SbAsO", "space_group": "I4mm", "property": "large polarons", "method": {"name": "r²SCAN+rVV10, by Fröhlich's model and Feynman's solution of it, from the band masses, the Born charges and the vibrations at Γ, with the response to a field in r²SCAN", "program": "dft", "known_error": "In our tests on six simple semiconductors and halides, the electrons' coupling lay within 20% of the value that follows from measurements in five (listed by Devreese, arXiv:cond-mat/0004497) and was half of it in CuCl (whose measured phonon we took from memory), and holes, edges of d or f bands and compounds of Pb, Bi or Po weren't tested."}, "notes": ["Spin–orbit coupling is left out. Where an edge is made of the levels of Sb or As, other than s levels, it can change that carrier's mass severalfold, and the other values change with the mass.", "Masses are in electron masses, at the polar phonons' energy from each band edge, and α is the Fröhlich coupling. The model leaves out short-range forces, which can trap a carrier whatever its α.", "Here k is in the reciprocal vectors of the cell that is given.", "The remaining notes are on the crystal's structure and ground state.", "The gap in r²SCAN+rVV10 is typically 20 to 30% too narrow, by our tests.", "With spin–orbit coupling a gap in r²SCAN+rVV10 is usually too narrow, so it needn't be nearer the real one than the gap without."], "caution": "Some of these results are doubtful; see the notes after them.", "values": {"electron_frohlich_coupling": 1.16, "electron_polaron_binding_meV": 29, "electron_polaron_mass_m_e": 0.34, "hole_frohlich_coupling": 1.71, "hole_polaron_binding_meV": 44, "hole_polaron_mass_m_e": 0.74, "mean_longitudinal_polar_phonon_meV": 25}, "structure": {"cell": {"a": 4.871, "c": 17.063}, "sites": [["Sr", "2a", 0, 0, 0], ["Sr", "2a", 0, 0, 0.3498], ["Sr", "4b", 0, 0.5, 0.1608], ["Sb", "2a", 0, 0, 0.8039], ["As", "2a", 0, 0, 0.5317], ["O", "2a", 0, 0, 0.1465]], "relaxed_in": "r²SCAN+rVV10", "starting_structure": "a calculated one, made by putting other elements into a structure from the Materials Project or the Crystallography Open Database and relaxing it with the learned potential PET-OMat"}, "ground_state": {"method": "r²SCAN+rVV10", "program": "dft", "energy_above_hull_meV_per_atom": 0, "magnetic_order": "none"}, "notes_on_the_results": {"notes": ["ε∞ is 6.89 and ε₀ is 18.4, and 1/ε∞ − 1/ε₀, as a mean over directions, is 0.0902. The longitudinal polar modes that screen most lie between 15 and 46 meV.", "Electrons, at the zone-boundary point k = (0, 0, 1): the conductivity mass is 0.27, and α uses ⟨√m⟩² = 0.29. Summed over the polar modes, α is 1.16, and with a mean phonon of 25 meV the length √(ħ/2mω) is 22.8 Å. The polaron is bound by 29.4 meV, and its mass is 0.34. With the band's anisotropy, the coupling adds to the polaron's mass, to first order, as α = 1.33 would in a round band. By direction and band, the masses run from about 0.19 to 0.89 or more, so one mass stands for them only roughly.", "Holes, at Γ: the conductivity mass is 0.49, and α uses ⟨√m⟩² = 0.65, over 2 bands. Summed over the polar modes, α is 1.71, and with a mean phonon of 25 meV the length √(ħ/2mω) is 15.3 Å. The polaron is bound by 43.8 meV, and its mass is 0.74. With the band's anisotropy, the coupling adds to the polaron's mass, to first order, as α = 2.19 would in a round band. The bands' mixing, which is left out, would make the polaron heavier. By direction and band, the masses run from about 0.15 to 6.5 or more, so one mass stands for them only roughly. The band is no ellipsoid, and by a rough estimate its warping could change the polaron's mass by a tenth to a fifth. At the zone-boundary point k = (0, 0, 1) the valence bands are within 0.05 eV of this edge, which a parabola with that conductivity mass wouldn't be, so the holes' values are rough.", "Each band within 0.12 eV of an edge is calculated out to 0.4 Å⁻¹ from it, and interpolated smoothly between the calculated directions. The conductivity mass is from the carriers' mean squared speed in those bands, by Boltzmann's weights. Their kT is set to two fifths of the phonons' energy, so that a parabolic band's current would be carried at that energy.", "For the coupling and the range of masses, a band is taken as a parabola in each direction, which understates α and the polaron's mass where it flattens further out. Where it doesn't reach the phonons' energy, the parabola is fitted where it comes nearest to that, and is rough. In the coupling, a split-off band counts by its Boltzmann factor at 300 K, or is left out if it's over 0.04 eV away and flat in some direction. A polaron's mass is the conductivity mass times the factor that Feynman's whole solution gives for the ellipsoid that best fits its band.", "With so narrow a calculated gap, ε∞ and a light band's mass can be far off, and the polarons' values with them."]}, "run_times": {"this_property": ["r²SCAN+rVV10 finite-difference Γ-point phonons with their ground state (7 atoms, 72 k-points): 43 s on 16 vCPUs (AMD EPYC).", "r²SCAN DFPT permittivity and Born charges with their ground state (7 atoms, 72 k-points, 486-point k-mesh for the density and further k-points of its own for the field's response): 2.5 min on 4 vCPUs (AMD EPYC).", "r²SCAN+rVV10 single point with band energies, 2 runs (7 atoms, 75 k-points, bands at 49 k-points): 21 s each on 4 vCPUs (AMD EPYC).", "r²SCAN+rVV10 single point with band energies (7 atoms, 75 k-points, bands at 169 k-points): 32 s on 4 vCPUs (Intel Xeon).", "Together these used 26 vCPU-minutes."]}}